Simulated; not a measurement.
{"formula": "CeRhSb", "space_group": "Pnma", "property": "band gap", "method": {"name": "HSE06, without phonons or spin–orbit coupling", "program": "dft", "known_error": "In our tests HSE06 closed several narrow gaps, of up to 0.3 eV, and an optical one of 0.75 eV. A zero can also be false where the real crystal has a lower symmetry."}, "notes": ["The run keeps the crystal's symmetry, so it could miss a gap that needs orbitals or charges to order.", "The remaining notes are on the crystal's structure and ground state.", "r²SCAN leaves the 4f electron of trivalent Ce at the Fermi level, which can make an insulator a metal. A partly filled 4f shell has several states in r²SCAN, and a calculation can end in one that is up to 0.1 eV per atom above the lowest.", "r²SCAN can give a metal moments that are too large, or that the real one lacks, and can choose the wrong order."], "caution": "The crystal's structure or ground state is in some doubt; see the notes after the results.", "values": {"band_gap_eV": 0.0}, "structure": {"cell": {"a": 7.437, "b": 4.66, "c": 7.811}, "sites": [["Ce", "4c", 0.0155, 0.25, 0.1998], ["Rh", "4c", 0.2967, 0.25, 0.92], ["Sb", "4c", 0.1854, 0.25, 0.5906]], "relaxed_in": "r²SCAN", "starting_structure": "a measured one from the Crystallography Open Database"}, "ground_state": {"method": "r²SCAN", "program": "dft", "energy_above_hull_meV_per_atom": 0, "band_gap_eV": 0.0, "magnetic_order": "antiferromagnetic"}, "notes_on_the_results": {"notes": ["The remaining notes are on the crystal's structure and ground state.", "A further run with spin–orbit coupling ended with markedly other moments than the ground state's, which may or may not be the coupling's doing."]}, "run_times": {"this_property": ["HSE06 single point with band energies, with its SCF unconverged (24 atoms, 36 k-points, bands at 12 k-points, spin-polarised): 8.0 min on 32 vCPUs (AMD EPYC).", "HSE06 single point with band energies, 2 runs (24 atoms, 36 k-points, bands at 12 k-points, spin-polarised): 50 min to 2.0 h each on 32 vCPUs (AMD EPYC).", "PBEsol+U single point, 2 runs (24 atoms, 4 k-points, spin-polarised): 38 s to 2.4 min each on 4 vCPUs (AMD EPYC).", "PBEsol+U search for the lowest filling of the orbitals (24 atoms, 4 k-points, spin-polarised, light settings): 4.3 min on 4 vCPUs (AMD EPYC).", "Together these used 97 vCPU-hours."]}}